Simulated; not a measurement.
{"formula": "HfNiP", "space_group": "Pnma", "property": "optical response and colour of a metal", "method": {"name": "r²SCAN", "program": "dft", "known_error": "In our tests on 21 metals, its reflectance near 633 nm missed the measured one by 4 percentage points in the median, but by 19 to 28 in copper, TiN and AuAl₂, and in an earlier test by 38 in VN."}, "notes": ["The spectrum is that of independent particles, without local fields or spin–orbit coupling. The free electrons' damping isn't calculated, but taken as 0.1 eV. The transitions between bands are smeared by 0.1 eV, and their lifetimes, which would smooth peaks and dips, are left out.", "A reflectance is a flat surface's at normal incidence, and the colour is that of its mirror reflection in daylight. They and ε are means over polarisations. The film is free-standing and has that mean ε, and the sunlight is AM1.5G. The sphere is far smaller than the wavelength, and a value for a range is a mean over photon energy.", "The lowest plasmon is taken as the first energy at which ε₁ rises through zero with an ε₂ under 2, or under 5 if that zero is sharp. The strongest peak of energy loss can lie far higher. Over 8 eV ε₁ often grazes zero, so the plasmon can be many eV wide, and another zero could have counted. Its energy hasn't been tested against measurement.", "The remaining notes are on the crystal's structure and ground state.", "A real form can lie above another if it is made at high pressure or temperature. DFT can also misrank two forms, as r²SCAN puts rutile above anatase, and hcp Co above bcc."], "structure": {"cell": {"a": 6.281, "b": 3.686, "c": 7.098}, "sites": [["Hf", "4c", 0.0186, 0.25, 0.1834], ["Ni", "4c", 0.1561, 0.25, 0.568], ["P", "4c", 0.279, 0.25, 0.889]], "relaxed_in": "r²SCAN", "starting_structure": "a calculated one from the Materials Project"}, "values": {"unscreened_plasma_energy_of_free_electrons_eV": 2.76, "least_unscreened_plasma_energy_over_polarisations_eV": 2.35, "polarisation_of_plasmon_and_onset": "along a", "lowest_plasmon_eV": 20.76, "interband_onset_eV": null, "reflectance_percent": {"450 nm": 44, "550 nm": 48, "633 nm": 52, "650 nm": 52}, "permittivity_at_633_nm": {"ε1": 6.9, "ε2": 22}, "interband_ε2": {"0.5 eV": 45, "0.75 eV": 33, "1 eV": 24, "1.25 eV": 19, "1.5 eV": 17, "2 eV": 22, "3 eV": 13, "5 eV": 9.7}, "colour_CIELAB": {"L*": 75, "a*": 2, "b*": 5, "C*": 5}, "sunlight_absorbed_by_an_opaque_piece_percent": 50, "daylight_through_a_10_nm_film_percent": 24, "width_of_hyperbolic_range_eV": 0.0, "absorption_of_a_small_sphere_in_water_um2_per_um3": {"400 to 700 nm": 13, "700 to 1350 nm": 5.1}, "mean_interband_ε2_from_800_to_2500_nm": 26}, "ground_state": {"method": "r²SCAN", "program": "dft", "energy_above_hull_meV_per_atom": 47, "magnetic_order": "none"}, "notes_on_the_results": {"notes": ["The free electrons' plasma energy is 2.76 eV (3.2 along a, 2.4 along b and 2.7 along c). The plasmon is given for light polarised along a, where the crystal conducts best. That polarisation's ε₁ first rises through zero at 0.79 eV, but with an ε₂ of 32 that is too damped to count as a plasmon. The lowest zero that is sharp, or has little loss, is the plasmon at 20.76 eV.", "Up to 8 eV, the mean ε₂ of the transitions between bands has local peaks of 23 at 1.9 eV and 11 at 6.8 eV. For light polarised along a, the ε₂ of the transitions between bands is already over 1 at 0.3 eV, the lowest energy that is looked at, so no onset is given. A clear window, in which it stays under 1 just above the plasmon, is looked for only where the plasmon lies under 5 eV.", "At 633 nm, depending on the polarisation, it reflects 49% along a, 51% along b and 55% along c, a contrast of 6 points.", "The absorption of a small sphere of it in water has no strong, clear peak between 0.5 and 5 eV, but rises to 39 μm² per μm³ by 5 eV. The sphere's plasmon needs ε₁ near −3.5 and a small ε₂.", "From 6.93 eV to 7.14 eV, ε₁ is negative for one polarisation and positive for another, and that is the widest of several such stretches. But to count as hyperbolic it has to be larger in size than ε₂ in both, and no such range is 0.05 eV wide. Within that stretch it comes nearest at 7.00 eV, where ε is −1.1 + 13i along a, −0.57 + 12i along b and 0.58 + 9.4i along c.", "The remaining notes are on the crystal's structure and ground state.", "The crystal lies 47 meV per atom above another structure of this formula, one from Alexandria in space group P-6m2."]}, "run_times": {"this_property": ["r²SCAN single point with independent-particle optics (12 atoms, 360 k-points, 92 empty bands): 61 min on 4 vCPUs (AMD EPYC)."]}}